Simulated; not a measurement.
{"formula": "EuCuW2O8", "space_group": "P-1", "property": "magnetic ground state among collinear orders", "method": {"name": "r²SCAN+U (U = 3 eV on Cu and 3 eV on W)", "program": "dft", "known_error": "It can choose the wrong order, or give one to a crystal that really has none, and on three antiferromagnets of divalent Cu in our tests, r²SCAN with a U made the strongest coupling 1.3 to 1.9 times the measured one. Its competing phases and elements may have used any of our builds. Put on one zero, their energies agreed within 0.13 meV per atom in nine of ten, but about one magnetic run in fifty ended in another state."}, "notes": ["The moments are spins alone, and a site's is that within a sphere whose radius is about 0.4 of its atom's shortest bond.", "A label such as O4 counts that element's sites, in the structure's order.", "The values with spin–orbit coupling rest on a further run, with no atom moved and the spins started along c. All the others leave it out.", "The polarisation is averaged over about 0.1 eV.", "r²SCAN can make the volume of a compound of divalent Eu 5% too small. It also binds trivalent Eu too weakly, by about 0.6 eV for each Eu atom beyond its usual error, in our test against measurement."], "caution": "Some of these results are doubtful; see the notes after them.", "values": {"magnetic_order": "ferrimagnetic", "kind_of_order_is_decided_in_this_method": true, "net_moment_μB_per_formula_unit": 6.0, "magnetisation_T": 0.44, "site_moments_μB": {"Eu": 6.21, "Cu": -0.26, "O4": -0.04}, "spin_polarisation_at_fermi_level_percent": 100, "whole_band_gap_of_the_insulating_spin_eV": 3.36, "with_spin_orbit": {"sizes_of_spin_moments_μB": {"Eu": 6.18, "Cu": 0.25}, "net_spin_moment_μB_per_formula_unit": 5.98}, "without_it_on_the_same_k_points": {"sizes_of_spin_moments_μB": {"Eu": 6.21, "Cu": 0.26}, "net_spin_moment_μB_per_formula_unit": 6.0}, "list_of_orders": [{"order": "parallel spins on Eu with Cu opposed", "energy_meV_per_magnetic_atom": -16.3}, {"order": "spins opposed in all of the Eu–Eu pairs at 4.23 Å, all at 5.21 Å and none at 5.59 Å", "energy_meV_per_magnetic_atom": -5.1}, {"order": "spins opposed in all of the Eu–Eu pairs at 4.23 Å, all at 5.21 Å and all at 5.59 Å", "energy_meV_per_magnetic_atom": -2.9}, {"order": "parallel spins", "energy_meV_per_magnetic_atom": 0}]}, "structure": {"cell": {"a": 7.231, "b": 7.332, "c": 7.538, "alpha": 115.22, "beta": 114.78, "gamma": 91.57}, "sites": [["Eu", "2i", 0.1806, 0.2784, 0.4566], ["Cu", "2i", 0.2205, 0.6902, 0.9585], ["W", "2i", 0.274, 0.3014, 0.0381], ["W", "2i", 0.3519, 0.8946, 0.7001], ["O", "2i", 0.0604, 0.3111, 0.1049], ["O", "2i", 0.15, 0.9935, 0.8065], ["O", "2i", 0.1797, 0.6392, 0.5562], ["O", "2i", 0.1968, 0.3744, 0.822], ["O", "2i", 0.2864, 0.9809, 0.5035], ["O", "2i", 0.3904, 0.1672, 0.2586], ["O", "2i", 0.4656, 0.5339, 0.2662], ["O", "2i", 0.4843, 0.8249, 0.0135]], "relaxed_in": "r²SCAN+U (U = 3 eV on Cu and 3 eV on W)", "starting_structure": "a calculated one from the Materials Project"}, "ground_state": {"method": "r²SCAN+U", "program": "dft", "energy_above_hull_meV_per_atom": 0}, "notes_on_the_results": {"notes": ["By their coarse meshes of k-points, the list's energies can be several meV off.", "Its Eu has a moment of about 6 μB, which marks it as trivalent, or nearly so. The real trivalent ion has no moment in its ground state, since its orbital moment, which is left out here, cancels its spin. r²SCAN+U also puts its one empty majority-spin 4f level at or just above the Fermi level, which closes any real gap or makes it far too narrow.", "This is the lowest state found from 17 collinear starts. The list's distances and energies, per Eu, are from rougher runs with fewer k-points, on the structure relaxed from parallel spins. With the full k-points, and relaxed only where that promised a gain, the best other state whose large spins aren't parallel lies 11.3 meV per Eu higher. The list leaves out further states, from +4.5 up.", "The electrons with a U may settle in several states, and this is the lowest that a search found in this cell.", "The ground state's Fermi level lies about 0.2 eV above a gap of about 0.4 eV, with 2 electrons between them for every 24 atoms, and about 0.2 eV below a gap of about 2.1 eV, with 2 holes between them for every 24 atoms. It is a half-metal, with its gap in the minority spin. r²SCAN puts europium's filled 4f states too high, which often closes a gap, and then makes its magnetic order and spin polarisation unreliable. In that functional the crystal's electrons nearly fill whole bands, so the real one may well be a semiconductor."]}}